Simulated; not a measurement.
{"formula": "Na2UO4", "space_group": "Pbam", "property": "large polarons", "method": {"name": "r²SCAN, by Fröhlich's model and Feynman's solution of it, from the band masses, the Born charges and the vibrations at Γ", "program": "dft", "known_error": "In our tests on six simple semiconductors and halides, the electrons' coupling lay within 20% of the value that follows from measurements in five (listed by Devreese, arXiv:cond-mat/0004497) and was half of it in CuCl (whose measured phonon we took from memory), and holes, edges of d or f bands and compounds of Pb, Bi or Po weren't tested."}, "notes": ["Spin–orbit coupling is left out. Where an edge is made of the levels of U, other than s levels, it can change that carrier's mass severalfold, and the other values change with the mass.", "Masses are in electron masses, at the polar phonons' energy from each band edge, and α is the Fröhlich coupling. The model leaves out short-range forces, which can trap a carrier whatever its α.", "Here k is in the reciprocal vectors of the cell that is given.", "The remaining notes are on the crystal's structure and ground state.", "Where empty 5f levels set the gap, that in r²SCAN can be far narrower than a hybrid functional's, and we haven't tested it against measurement.", "With spin–orbit coupling a gap in r²SCAN is usually too narrow, so it needn't be nearer the real one than the gap without."], "values": {"electron_frohlich_coupling": null, "electron_polaron_binding_meV": null, "electron_polaron_mass_m_e": null, "hole_frohlich_coupling": 5.43, "hole_polaron_binding_meV": 344, "hole_polaron_mass_m_e": null, "mean_longitudinal_polar_phonon_meV": 58}, "structure": {"cell": {"a": 5.686, "b": 9.694, "c": 3.51}, "sites": [["Na", "4g", 0.0582, 0.3158, 0], ["U", "2b", 0, 0, 0.5], ["O", "4g", 0.211, 0.0543, 0], ["O", "4h", 0.1459, 0.8216, 0.5]], "relaxed_in": "r²SCAN", "starting_structure": "a calculated one from the Materials Project"}, "ground_state": {"method": "r²SCAN", "program": "dft", "energy_above_hull_meV_per_atom": 0, "magnetic_order": "none"}, "notes_on_the_results": {"notes": ["ε∞ is 3.58 and ε₀ is 10.3, and 1/ε∞ − 1/ε₀, as a mean over directions, is 0.182. The longitudinal polar modes that screen most lie between 25 and 97 meV. One mean stands for them only roughly.", "Electrons, at the zone-boundary point k = (0.5, 0.5, 0): their bands are flat in some direction, so they have no mass, and the model doesn't apply.", "Holes, at Γ: the conductivity mass is 3.4, and α uses ⟨√m⟩² = 3.6. Summed over the polar modes, α is 5.43, and with a mean phonon of 58 meV the length √(ħ/2mω) is 4.3 Å. The polaron is bound by 344 meV, and its mass is 21. With the band's anisotropy, the coupling is taken to add to the polaron's mass as α = 5.79 would in a round band. The polaron's mass counts as no value, since at so strong a coupling it rises steeply with any error in α, and the carrier may trap itself."]}, "run_times": {"this_property": ["r²SCAN DFPT Γ-point phonons, permittivity and Born charges with their ground state (14 atoms, 80 k-points, 320-point k-mesh for the field's response in a reduced basis, 840-point k-mesh for the sum of the electric susceptibility): 3.7 min on 16 vCPUs (AMD EPYC).", "r²SCAN single point with band energies, 4 runs (14 atoms, 48 k-points): from 6 s to 9 s (both of those: bands at 7 k-points) on 4 vCPUs (AMD EPYC), summing to 33 s.", "Together these used 61 vCPU-minutes."]}}